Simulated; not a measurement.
{"property": "how strain changes a hop's barrier", "host": "β-Si3N4", "formula": "Si3N4", "defect": "an interstitial Pd", "symbol": "Pd_i", "method": "Plane-wave PAW DFT, in a supercell of 168 sites with one k-point away from Γ, Gaussian smearing of 0.01 eV and no symmetry, at 0 K and without vibrations, dispersion or spin–orbit coupling. The starts are the lowest form and the highest saddle of the lowest path for long-range travel that a search with elastic bands had found in r²SCAN, without strain and with an older build. r²SCAN relaxed the atoms to 0.005 eV/Å without strain, and to 0.01 at each strain of the series. The saddle, to twice those forces, came from a minimum-mode search that tested its curvature and order once but not its ends, and was mostly followed by relaxations across that mode and our own Newton steps along it. HSE06 and PBEsol each moved the atoms again, without strain. Each method has its own lattice and elastic constants, and its cutoff's middle is 570 eV in r²SCAN, 510 eV in HSE06 and 510 eV in PBEsol. Each relaxed cell was searched for lower electronic states. A strained one starts from the unstrained structure and magnetic order, so another form may come lower under strain. Dipoles come from the stress less the perfect supercell's, averaged over the defect's own symmetry.", "known_error": "This kind missed its check against measurements. The main methods missed five measured migration volumes, all small, by 93% of their mean size on average. Only one was in a host with a gap, germanium, where r²SCAN has the right sign but over twice the size. No saddle's anisotropy was checked. A migration volume can depend on the supercell's size, mostly in oxides and Ge. In r²SCAN a larger supercell changed 13 of 77 migration volumes by over 10% and 0.5 Å³, with a median of 19% among those. Ten of them were among the 32 in oxides, and two among the five in Ge.", "definitions": "Strain and stress are positive in tension. The conventional cell's a lies along x and its b in the plane of x and y, and tensors are listed as xx, yy, zz, yz, xz and xy. The elastic dipole is minus the formation energy's slope in the strain, with the atoms' chemical potentials fixed. The relaxation volume is that energy's slope in the pressure, where 1 Å³ is 6.24 meV/GPa. It's the crystal's change of volume at a fixed number of sites. An atom's listed neighbours are only its nearest, and may leave out bonds that are over about a tenth longer. The barrier is the saddle's energy over the lowest form's, which needn't lie beside it, and leaves out the defect's formation. The migration dipole is the saddle's less the mean over the lowest form's orientations, and a positive migration volume means that pressure raises the barrier. Under biaxial strain the crystal is a film on the named plane with a free face, and under uniaxial stress a bar along the named direction with free sides, both by linear elasticity.", "notes": ["This charge needn't be the stable one at a given Fermi level.", "Without strain, one such path runs only along one line, or any equivalent one, and the search found none as low that spreads further."], "host_crystal": {"space_group": "P6_3/m", "a_b_c_Å": {"r²SCAN": [7.605, 7.605, 2.906], "HSE06": [7.598, 7.598, 2.903], "PBEsol": [7.624, 7.624, 2.91]}, "volume_per_atom_Å3": {"r²SCAN": 10.4, "HSE06": 10.36, "PBEsol": 10.46}, "bulk_modulus_GPa": {"r²SCAN": 254, "HSE06": 257, "PBEsol": 241}, "elastic_constants_in_r²SCAN_GPa": {"C11": 436, "C12": 197, "C13": 113, "C33": 569, "C44": 109, "C66": 120}, "band_gap_eV": {"r²SCAN": 4.99, "HSE06": 5.78, "PBEsol": 4.18}, "gap_under_pressure_meV_per_GPa": {"r²SCAN": 14.4, "HSE06": 13.8, "PBEsol": 13.3}}, "lowest_form": {"charge": 0, "net_spin_μB": 0, "structure_in_r²SCAN": {"point_group_within_0.1_Å": "-6", "in_words": "One Pd lies between the sites, with 3 N at 2.42 to 2.43 Å, 3 Si at 2.68 Å and 6 N at 2.87 Å.", "nearest_atoms_Å": ["Pd 0.00 0.00 0.00", "N 2.42 -0.21 0.00", "N -1.39 -1.99 0.00", "N -1.02 2.20 0.00", "Si -2.43 1.14 0.00", "Si 2.20 1.53 0.00", "Si 0.23 -2.67 0.00", "N 1.40 2.03 1.47", "N 1.05 -2.23 -1.47", "N -2.46 0.20 -1.47", "N 1.05 -2.23 1.47", "N 1.40 2.03 -1.47", "N -2.46 0.20 1.47"]}, "Bader_charges_and_volumes_in_r²SCAN": "Pd -0.02 e and 18.7 Å³; the perfect host's N -2.41 e and 15.9 Å³; the perfect host's Si +3.22 e and 3.1 Å³", "elastic_dipole_eV": {"r²SCAN": [4.6, 4.6, 5.7, 0.0, 0.0, 0.0], "HSE06": [4.4, 4.4, 5.5, 0.0, 0.0, 0.0], "PBEsol": [2.9, 2.9, 6.3, 0.0, 0.0, 0.0]}, "relaxation_volume_Å3": {"r²SCAN": 3.1, "HSE06": 2.9, "PBEsol": 2.6}}, "saddle": {"charge": 0, "net_spin_μB": 0, "structure_in_r²SCAN": {"point_group_within_0.1_Å": "-3", "in_words": "One Pd lies between the sites, with 6 N at 2.57 Å and 6 Si at 2.79 Å.", "nearest_atoms_Å": ["Pd 0.00 0.00 0.00", "N -1.41 -2.03 0.73", "N 1.05 -2.23 -0.73", "N -2.46 0.20 -0.73", "N 2.46 -0.20 0.73", "N 1.41 2.03 -0.73", "N -1.05 2.23 0.73", "Si -2.22 -1.53 -0.73", "Si -2.43 1.16 0.73", "Si 2.43 -1.16 -0.73", "Si -0.22 2.69 -0.73", "Si 2.22 1.53 0.73", "Si 0.22 -2.69 0.73"]}, "Bader_charges_and_volumes_in_r²SCAN": "Pd -0.03 e and 18.8 Å³", "elastic_dipole_eV": {"r²SCAN": [5.5, 5.5, 4.4, 0.0, 0.0, 0.0], "HSE06": [5.2, 5.2, 4.3, 0.0, 0.0, 0.0], "PBEsol": [3.8, 3.8, 5.0, 0.0, 0.0, 0.0]}, "relaxation_volume_Å3": {"r²SCAN": 3.3, "HSE06": 3.1, "PBEsol": 2.8}}, "hop": {"largest_moves_between_its_ends": "Pd by (0.0, 0.0, 1.4) Å", "barrier_eV": {"r²SCAN": 0.27, "HSE06": 0.24, "PBEsol": 0.3}, "migration_dipole_eV": {"r²SCAN": [0.9, 0.9, -1.4, 0.0, 0.0, 0.0], "HSE06": [0.8, 0.8, -1.2, 0.0, 0.0, 0.0], "PBEsol": [0.9, 0.9, -1.4, 0.0, 0.0, 0.0]}, "migration_volume_Å3": {"r²SCAN": 0.1, "HSE06": 0.1, "PBEsol": 0.1}, "slopes_of_the_barrier": {"meV_per_%_of_biaxial_strain": {"(0 0 1)": {"r²SCAN": -24, "HSE06": -21, "PBEsol": -24}}, "meV_per_%_of_strain_under_uniaxial_stress": {"[1 0 0]": {"r²SCAN": -7, "HSE06": -6, "PBEsol": -7}}}, "classical_rates_with_an_assumed_prefactor_of_1e13_per_s": {"at_400_°C": {"log10_of_hops_per_s": {"r²SCAN": 11.0, "HSE06": 11.2, "PBEsol": 10.8}, "factor_at_1_GPa_of_pressure": {"r²SCAN": 0.99, "HSE06": 0.99, "PBEsol": 0.99}, "range_of_the_methods_in_decades": 0.4}, "at_1000_°C": "A method's barrier is under 3 kT, so such a rate doesn't apply."}}, "agreement_of_the_methods": "Each of the defect's volumes and slopes has 3 methods. Of the 3 that aren't close to zero, they agree on every sign, and their range is a median 15% of the largest size.", "series_in_r²SCAN": {"hydrostatic_pressure": {"volume_change_%": [-1.5, 0.0, 1.5], "pressure_GPa": [3.93, 0.0, -3.69], "lowest_form": {"change_in_formation_energy_meV": [76, 0, -72], "mean_distance_from_Pd_to_its_3_nearest_N_Å": [2.417, 2.425, 2.434]}, "saddle": {"change_in_formation_energy_meV": [79, 0, -75], "mean_distance_from_Pd_to_its_6_nearest_N_Å": [2.564, 2.574, 2.583]}, "barrier_eV": [0.276, 0.272, 0.269]}, "biaxial_strain_on_(0 0 1)": {"strain_%": [-2.0, -1.0, 0.0, 1.0, 2.0], "stress_GPa": [-12.22, -6.0, 0.0, 5.76, 11.26], "volume_change_per_unit_strain": 1.6, "lowest_form": {"change_in_formation_energy_meV": [162, 75, 0, -64, -118], "mean_distance_from_Pd_to_its_3_nearest_N_Å": [2.386, 2.405, 2.425, 2.446, 2.467]}, "saddle": {"change_in_formation_energy_meV": [211, 99, 0, -87, -163], "mean_distance_from_Pd_to_its_6_nearest_N_Å": [2.538, 2.555, 2.574, 2.592, 2.611]}, "barrier_eV": [0.322, 0.297, 0.272, 0.249, 0.227]}, "uniaxial_stress_along_[1 0 0]": {"strain_%": [-1.0, 0.0, 1.0], "stress_GPa": [-3.38, 0.0, 3.43], "volume_change_per_unit_strain": 0.46, "lowest_form": {"change_in_formation_energy_meV": [20, 0, -20], "mean_distance_from_Pd_to_its_3_nearest_N_Å": [2.42, 2.425, 2.432]}, "saddle": {"change_in_formation_energy_meV": [26, 0, -28], "mean_distance_from_Pd_to_its_6_nearest_N_Å": [2.569, 2.574, 2.579]}, "barrier_eV": [0.278, 0.272, 0.265]}}, "run_times": ["r²SCAN relaxation and search for lower states of the perfect supercell, in the DFT code (168 atoms): 95 s on 8 vCPUs (AMD EPYC).", "r²SCAN relaxation and search for lower states, in the DFT code (169 atoms): 244 s on 8 vCPUs (Intel Xeon).", "r²SCAN relaxations and searches for lower states under strain of the perfect supercell, in the DFT code, 3 runs (168 atoms): 158 to 314 s each on 8 vCPUs (AMD EPYC).", "r²SCAN relaxations and searches for lower states under strain, in the DFT code (169 atoms): 1,648 s on 8 vCPUs (Intel Xeon).", "r²SCAN saddle search and search for lower states, in the DFT code (169 atoms): 646 s on 8 vCPUs (AMD EPYC).", "r²SCAN saddle searches and searches for lower states under strain, in the DFT code (169 atoms): 1,296 s on 8 vCPUs (AMD EPYC).", "HSE06 relaxation and search for lower states of the perfect supercell, in the DFT code (168 atoms): 25 s on one H200.", "HSE06 relaxation and search for lower states, in the DFT code (169 atoms): 22 s on one H200.", "HSE06 saddle search and search for lower states, in the DFT code (169 atoms): 23 s on one H200.", "PBEsol relaxation and search for lower states of the perfect supercell, in the DFT code (168 atoms): 61 s on 8 vCPUs (AMD EPYC).", "PBEsol relaxation and search for lower states, in the DFT code (169 atoms): 63 s on 8 vCPUs (AMD EPYC).", "PBEsol saddle search and search for lower states, in the DFT code (169 atoms): 66 s on 8 vCPUs (AMD EPYC)."]}